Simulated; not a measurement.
{"formula": "TlNdS2", "space_group": "R-3m", "property": "point defect", "of": {"defect": "S vacancy"}, "method": {"name": "HSE06 supercell at one k-point, with the atoms held where r²SCAN+rVV10 left them after a search in PBEsol, and corrected for its size", "program": "VASP 6.6.1, with our DFT code for the band gap and the permittivities, and pydefect 0.10.1 for the correction", "known_error": "Seven anion vacancies' levels were 0.5 eV from measured ones on average."}, "notes": ["Charges from +2 to 0 were calculated, in a supercell of 48 atoms whose images lie 11.4 Å apart. There, at one mean-value k-point, away from Γ, VASP relaxed six defect structures with PBEsol, and then, with r²SCAN+rVV10, the best at each charge that the defect held. A relaxation stops, often at its first step in the second functional, once it is predicted to gain under 4 meV more in the first or 8 meV in the second, and that gain is counted. One that runs out of steps may have up to 50 meV left. The size correction (after Kumagai and Oba) uses a static permittivity of 20 to 27 by axis.", "The remaining notes are on the crystal's structure and ground state.", "Nd is calculated as trivalent, with its 4f electrons held in the core, so their moment and levels are left out. Its PAW file is pslibrary's, regenerated with an added f projector that was set by agreement with VASP.", "The gap in r²SCAN+rVV10 is typically 20 to 30% too narrow, by our tests.", "The ground state's values with spin–orbit coupling are our DFT code's without it, plus the changes that VASP finds in r²SCAN, since our DFT code can't add it with our PAW files that hold 4f electrons in the core."], "caution": "Some of these results are doubtful; see the notes after them.", "structure": {"cell": {"a": 4.145, "c": 22.288}, "sites": [["Tl", "3a", 0, 0, 0], ["Nd", "3b", 0, 0, 0.5], ["S", "6c", 0, 0, 0.2358]], "relaxed_in": "r²SCAN+rVV10", "starting_structure": "a calculated one from the Materials Project"}, "values": {"host_band_gap_eV": 2.16, "stable_charges": null, "transition_levels": [{"charges": "+2/+1", "above_valence_band_eV": 1.14, "below_conduction_band_eV": 1.02}, {"charges": "+1/0", "above_valence_band_eV": 1.38, "below_conduction_band_eV": 0.78}]}, "ground_state": {"method": "r²SCAN+rVV10", "program": "our DFT code", "energy_above_hull_meV_per_atom": 0, "magnetic_order_without_4f_moments": "none"}, "notes_on_the_results": {"notes": ["VASP then ran HSE06 on three of the defect's structures and on the perfect cell, with the atoms held. Those are the states that were stable in r²SCAN or might become so, and the hybrid hasn't tested any other charge. The valence-band top is the perfect cell's highest level, moved by r²SCAN's step from its k-point to the true top, and the gap of 2.2 eV is HSE06's by our DFT code. These values leave out spin–orbit coupling, which hardly changes the ground state's gap. The 4f electrons of Nd are held in the core, so any band edge, level or trapping that they would bring is left out.", "The study in r²SCAN has these doubts. A separate search, for the crystal's doping limits, found this defect lower, with a formation energy at the valence-band top of 6.64 eV at a charge of −2 and 8.44 eV at −3. So which charges are stable isn't settled, nor is any level or energy that this undercuts. With the Fermi level at the conduction-band bottom, Tl on S's site and a distant vacancy of Tl together cost 1.9 eV less, so there this vacancy may turn into such a pair. The hybrid ran only on its structures, so a level beside a charge of −2 and −3 isn't settled here either.", "As the Fermi level rises through the gap, the defect's charge seems to go from +2 to +1, then 0. (+2/+1) lies 1.14 eV above the valence-band top and 1.02 eV below the conduction-band bottom. (+1/0) lies 1.38 eV above the valence-band top and 0.78 eV below the conduction-band bottom. No negative state was found to be stable in the gap.", "Counting from the valence-band top, the study from r²SCAN+rVV10's energies, in the same gap, has (+2/+1) at 0.95 eV; (+1/0) at 1.34 eV.", "At a charge of +2, its 3 nearest Nd (at first 2.85 Å away) move about 0.25 Å outwards, and its 3 nearest Tl (at first 3.23 Å away) move about 0.15 Å outwards. At a charge of +1, with one unpaired electron and 77% of the atoms' spin on three Nd and three Tl, its 3 nearest Nd (at first 2.85 Å away) move about 0.1 Å outwards, and its 3 nearest Tl (at first 3.23 Å away) move about 0.05 Å inwards. At a charge of 0, its 3 nearest Nd (at first 2.85 Å away) move about 0.1 Å outwards, and its 3 nearest Tl (at first 3.23 Å away) move about 0.3 Å inwards.", "No run was made at a negative charge, since the search stops where PBEsol shows no level of the defect's own for more electrons, so such a state isn't ruled out."]}, "run_times": {"this_property": ["Our DFT code, r²SCAN single point, 2 runs (4 atoms): 5 s (100 k-points) and 6 s (392 k-points) on 4 vCPUs (AMD EPYC).", "Our DFT code, r²SCAN single point with band energies, 3 runs (4 atoms): from 6 s (100 k-points, bands at 42 k-points) to 8 s (100 k-points, bands at 68 k-points) on 4 vCPUs (AMD EPYC), summing to 20 s.", "Our DFT code, HSE06 single point with band energies, 2 runs (4 atoms, 100 k-points): 2.1 min (bands at 1 k-point) and 2.5 min (bands at 3 k-points) on 16 vCPUs (AMD EPYC).", "Our DFT code, r²SCAN DFPT Γ-point phonons, permittivity and Born charges with their ground state (4 atoms, 196 k-points, 256-point k-mesh for the field's response in a reduced basis, 1,920-point k-mesh for the sum of the electric susceptibility): 4.1 min on 4 vCPUs (AMD EPYC).", "pydefect, finite-size charge corrections, 8 runs: 2 to 3 s each on 4 vCPUs, summing to 19 s.", "Its runs, timed or not, include those on the perfect crystal, and the semilocal search for the defect's structures."]}}